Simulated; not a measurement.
{"formula": "Li4MnF7", "space_group": "P-1", "property": "band gap", "method": {"name": "HSE06, without phonons or spin–orbit coupling", "program": "dft", "known_error": "In our tests on 44 magnetic insulators of 3d metals, HSE06 missed the measured gap, mostly an edge of absorption, by 0.7 eV on average, and was usually too wide."}, "notes": ["The least direct gap is taken within one spin.", "Excitations within a partly filled d shell can absorb light far below this gap.", "Coordinates of k are in the reciprocal axes of the conventional cell.", "The remaining notes are on the crystal's structure and ground state.", "r²SCAN+U can choose the wrong magnetic order, or give one to a crystal that really has none."], "caution": "The crystal's structure or ground state is in some doubt; see the notes after the results.", "values": {"band_gap_eV": 3.76, "gap_type": "indirect", "valence_top_at": "zone-boundary point k = (0.5, 0.5, 0.5)", "conduction_bottom_at": "zone-boundary point k = (0.5, 0, 0)", "least_direct_gap_eV": 3.81, "least_direct_gap_at": "zone-boundary point k = (0.5, 0.5, 0)", "sizes_of_the_largest_moments_within_atomic_spheres_μB": {"Mn": 3.28}}, "structure": {"cell": {"a": 5.523, "b": 6.852, "c": 7.353, "alpha": 63.23, "beta": 69.7, "gamma": 76.21}, "sites": [["Li", "2i", 0.1524, 0.5418, 0.3121], ["Li", "2i", 0.162, 0.554, 0.8022], ["Li", "2i", 0.4746, 0.7187, 0.8766], ["Li", "2i", 0.4866, 0.7114, 0.3518], ["Mn", "1a", 0, 0, 0], ["Mn", "1b", 0, 0, 0.5], ["F", "2i", 0.073, 0.6783, 0.018], ["F", "2i", 0.107, 0.8775, 0.257], ["F", "2i", 0.175, 0.2473, 0.3034], ["F", "2i", 0.2251, 0.476, 0.5658], ["F", "2i", 0.2984, 0.8435, 0.5701], ["F", "2i", 0.3414, 0.0232, 0.8482], ["F", "2i", 0.4885, 0.4347, 0.8463]], "relaxed_in": "r²SCAN+U (U = 1.7 eV on Mn)", "starting_structure": "a calculated one from the Materials Project"}, "ground_state": {"method": "r²SCAN+U", "program": "dft", "energy_above_hull_meV_per_atom": 26, "band_gap_eV": 1.99, "magnetic_order": "ferrimagnetic"}, "notes_on_the_results": {"notes": ["Both edges belong to the spin of the positive moments.", "The remaining notes are on the crystal's structure and ground state.", "Learned potentials relaxed some other structures of this formula and put them higher, and DFT didn't calculate them, so one may still be lower.", "Its opposed Mn moments are equal, as in an antiferromagnet, and it counts as ferrimagnetic only because no symmetry relates their sites."]}, "run_times": {"this_property": ["HSE06 single point with band energies (24 atoms, 36 k-points, bands at 7 k-points, spin-polarised): 75 s on 16 vCPUs (Intel Xeon)."]}}